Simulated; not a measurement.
{"formula": "Nb2MnPt3", "space_group": "Cmmm", "property": "magnetocrystalline anisotropy and orbital moments", "method": {"name": "r²SCAN with spin–orbit coupling, in the projected form, by second variation, summed by tetrahedra", "program": "dft", "known_error": "On 20 ferromagnetic metals in our tests, given their measured structures and orders, it had the measured easy direction for 16 and the anisotropy constant within a factor of two for 10, but another order can reverse its sign. r²SCAN has no unique form for spins that can tilt. On 60 random magnets with small cells, in the DFT code but with smearing, older PAW data and coarser k-meshes, the spin–orbit part in its multicollinear form, which we trust less, differed from the projected form's by a median of 21%, and had the other sign for 6. In the projected form, second variation came within 10% of self-consistent runs for 56 of the 58 of those that had both."}, "notes": ["With so heavy an element, second variation can be a third off a self-consistent result.", "The anisotropy is for 0 K, and includes the dipolar energy. We haven't tested the orbital moments against measurements.", "An element's sites are numbered as they come in the structure.", "The remaining notes are on the crystal's structure and ground state.", "r²SCAN can give a metal moments that are too large, or that the real one lacks, and can choose the wrong order."], "structure": {"cell": {"a": 3.956, "b": 11.855, "c": 4.007}, "sites": [["Nb", "4i", 0, 0.334, 0], ["Mn", "2a", 0, 0, 0], ["Pt", "2c", 0.5, 0, 0.5], ["Pt", "4j", 0, 0.1655, 0.5]], "relaxed_in": "r²SCAN", "starting_structure": "a calculated one from the Alexandria database"}, "values": {"anisotropy_constant_MJ_per_m3": 0.55, "anisotropy_energy_meV_per_magnetic_atom": 0.32, "easy_axis": "c", "hard_axis": "b", "direction_is_clear_of_the_k_point_error": false, "orbital_moments_μB": {"spins along c": {"Nb": -0.008, "Mn": 0.025, "Pt1": 0.009, "Pt2": 0.003}, "spins along a": {"Nb": 0.015, "Mn": 0.023, "Pt1": 0.018, "Pt2": -0.006}}}, "ground_state": {"method": "r²SCAN", "program": "dft", "energy_above_hull_meV_per_atom": 106, "magnetic_order": "antiferromagnetic"}, "notes_on_the_results": {"notes": ["In the calculated order, spins are parallel out to 5.63 Å, and opposed in all of the Mn–Mn pairs at 6.25 Å and in all at 7.42 Å. The real crystal's pattern can be another.", "Spin–orbit coupling is added to the collinear state by second variation. In r²SCAN the spin moments within atomic spheres are Nb ±0.46, Mn ±3.61, Pt1 ±0.03 μB. The magnetic atoms are taken to be those of Mn.", "The easiest direction comes out as c. Spins along a cost 0.321 meV per magnetic atom more, and along b, the hardest, 1.770. The barrier between the first two is K = 0.55 MJ/m³, to within about 0.34 from the k-points and how they are summed. K is too near its error, so which direction is easier isn't settled.", "In meV per magnetic atom, the energy along a less that along c is made of +0.344 from spin–orbit coupling in second variation with smearing, −0.053 from removing the smearing and +0.030 from the dipolar fields between the atoms (without a sample's shape). Half the change in each element's spin–orbit energy is Nb −0.047, Mn −0.126, Pt +0.516. That splits what two elements cause together equally between them, and would add up to the first part if second order were exact.", "Orbital moments are means over a site's atoms, projected on orthogonalised (Löwdin) atomic orbitals, in second variation, and positive where parallel to the atom's spin.", "The dipolar part is summed over the spin density of the run without spin–orbit coupling. It leaves out each atom's field on itself, taking an atom to be all the points that lie nearest to it. With touching spheres as the atoms, it would be +0.033 meV per magnetic atom, in place of +0.030.", "In its projected form, r²SCAN sees the spin density only along the direction that is being tested, so a tilt of the spins away from that direction has no exchange field.", "The finest k-mesh has 5,400 points. The directions' energies are summed on it by tetrahedra, which have no smearing but converge more slowly with the k-mesh. The density, the spin and orbital moments and the elements' shares have a Gaussian smearing of 0.1 eV. The PAW data and the cutoff, of 627 eV, are the defaults of the DFT code."]}, "run_times": {"this_property": ["r²SCAN single point (12 atoms, 200 k-points, spin-polarised): 21 s on 8 vCPUs (Intel Xeon).", "NumPy and SciPy, dipolar sum over the spin density: 4 s on 8 vCPUs (Intel Xeon).", "r²SCAN single point with force-theorem magnetic anisotropy, continued from the converged state, 2 runs (12 atoms, 200 k-points, spin-polarised): 5.2 min (1,600-point k-mesh for the non-self-consistent bands) and 12 min (5,400-point k-mesh for the non-self-consistent bands) on 8 vCPUs (Intel Xeon).", "Together these used 2.4 vCPU-hours."]}}